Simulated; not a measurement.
{"formula": "Ba3GeS5", "space_group": "Pnma", "property": "effective masses", "method": {"name": "r²SCAN+rVV10 without spin–orbit coupling or phonons, as the bare bands' conductivity masses, averaged over each edge's carriers at 300 K", "program": "The DFT code and BoltzTraP2 26.3.1", "known_error": "In our tests against HSE06 with spin–orbit coupling, r²SCAN's mean masses were 8% off for the electrons of 12 semiconductors and 13% off for the holes of nine, which were mostly too light."}, "notes": ["A carrier's mass is the harmonic mean over directions.", "The distance to the next band is the least at one k-point, among the states within 0.1 eV of the edge.", "Coordinates of k are in the reciprocal axes of the conventional cell.", "The remaining notes are on the crystal's structure and ground state.", "The gap in r²SCAN+rVV10 is typically 20 to 30% too narrow, by our tests."], "structure": {"cell": {"a": 12.001, "b": 9.564, "c": 8.599}, "sites": [["Ba", "4c", 0.0203, 0.25, 0.1128], ["Ba", "8d", 0.182, 0.0179, 0.5761], ["Ge", "4c", 0.4008, 0.25, 0.8054], ["S", "4c", 0.2188, 0.25, 0.8493], ["S", "4c", 0.2657, 0.25, 0.3182], ["S", "4c", 0.4988, 0.25, 0.0201], ["S", "8d", 0.0557, 0.5593, 0.1801]], "relaxed_in": "r²SCAN+rVV10", "starting_structure": "a measured one from the Crystallography Open Database"}, "values": {"electron_mass_mₑ": 0.9, "electron_masses_by_direction_mₑ": {"along b": 0.5, "along c": 1.2, "along a": 1.9}, "electron_density_of_states_mass_mₑ": 1.6, "effective_density_of_conduction_states_at_300_K_per_cm3": 4.9e+19, "conduction_bottom_at": "near k = (0, 0, 0.42)", "distance_to_the_next_conduction_band_eV": 0.0, "hole_mass_mₑ": 2.4, "hole_masses_by_direction_mₑ": {"along a": 1.0, "along c": 5.6, "along b": 10}, "hole_density_of_states_mass_mₑ": 3.2, "effective_density_of_valence_states_at_300_K_per_cm3": 1.4e+20, "valence_top_at": "Γ", "distance_to_the_next_valence_band_eV": 0.0}, "ground_state": {"method": "r²SCAN+rVV10", "program": "dft", "energy_above_hull_meV_per_atom": 0, "magnetic_order": "none"}, "run_times": {"this_property": ["r²SCAN+rVV10 single point with band energies, 7 runs (36 atoms, 12 k-points): from 10 s (bands at 1 k-point) to 2.1 min (bands at 320 k-points) on 16 vCPUs, summing to 8.5 min.", "BoltzTraP2, band interpolation and Boltzmann transport (36 atoms, 12 bands, 393 irreducible k-points): 7 s on 4 vCPUs (AMD EPYC).", "Together these used 2.3 vCPU-hours."]}}